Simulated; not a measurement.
{"formula": "EuCl3", "space_group": "P2_1/m", "property": "magnetic ground state among collinear orders", "method": {"name": "r²SCAN+rVV10", "program": "dft", "known_error": "On compounds whose moments are Eu's in our tests, it told rightly whether a magnet has a net moment or is an antiferromagnet in 40 of 65, gave a net moment to 25 of the 51 antiferromagnets, and gave moments to all 6 that have no magnetic order. Its competing phases and elements may have used one too. Put on one zero, their energies agreed within 0.13 meV per atom in nine of ten, but about one magnetic run in fifty ended in another state."}, "notes": ["The moments are spins alone, and a site's is that within a sphere whose radius is about 0.4 of its atom's shortest bond.", "A label such as Cl3 counts that element's sites, in the structure's order.", "r²SCAN puts Eu's filled 4f levels too high, which narrows the gap of a compound of divalent Eu or closes it, and its volume can be 5% too small. It also binds trivalent Eu too weakly, by about 0.6 eV for each Eu atom beyond its usual error, in our test against measurement.", "Beside the open 4f shell of trivalent Ce, Eu or Yb, the gap in r²SCAN+rVV10 usually opens at the 4f levels, and was 4 to 8 times too narrow in our tests on five oxides."], "caution": "Some of these results are doubtful; see the notes after them.", "values": {"magnetic_order": "ferromagnetic", "kind_of_order_is_decided_in_this_method": true, "net_moment_μB_per_formula_unit": 6.0, "magnetisation_T": 0.71, "site_moments_μB": {"Eu": 6.24, "Cl3": -0.15, "Cl1": -0.08, "Cl2": -0.09}, "list_of_orders": [{"order": "parallel spins", "energy_meV_per_magnetic_atom": 0}, {"order": "spins opposed in none of the Eu–Eu pairs at 4.19 Å, none at 4.72 Å, all at 4.73 Å and none at 4.76 Å", "energy_meV_per_magnetic_atom": 3.2}, {"order": "spins opposed in none of the Eu–Eu pairs at 4.19 Å, all at 4.72 Å, none at 4.73 Å and none at 4.76 Å", "energy_meV_per_magnetic_atom": 4.7}, {"order": "spins opposed in none of the Eu–Eu pairs at 4.19 Å, all at 4.72 Å, all at 4.73 Å and none at 4.76 Å", "energy_meV_per_magnetic_atom": 6.6}, {"order": "spins opposed in all of the Eu–Eu pairs at 4.19 Å, half at 4.72 Å, half at 4.73 Å and half at 4.76 Å", "energy_meV_per_magnetic_atom": 14.0}]}, "structure": {"cell": {"a": 7.279, "b": 4.193, "c": 7.412, "beta": 119.69}, "sites": [["Eu", "2e", 0.1658, 0.25, 0.3297], ["Cl", "2e", 0.1155, 0.25, 0.9136], ["Cl", "2e", 0.579, 0.25, 0.6988], ["Cl", "2e", 0.8055, 0.25, 0.3939]], "relaxed_in": "r²SCAN+rVV10", "starting_structure": "a calculated one from the Materials Project"}, "ground_state": {"method": "r²SCAN+rVV10", "program": "dft", "energy_above_hull_meV_per_atom": 31}, "notes_on_the_results": {"notes": ["By their coarse meshes of k-points, the list's energies can be several meV off.", "Its Eu has a moment of about 6 μB, which marks it as trivalent, or nearly so. The real trivalent ion has no moment in its ground state, since its orbital moment, which is left out here, cancels its spin. r²SCAN+rVV10 also puts its one empty majority-spin 4f level at or just above the Fermi level, which closes any real gap or makes it far too narrow.", "This is the lowest state found from 13 collinear starts. The list's distances and energies, per Eu, are from rougher runs with fewer k-points, on the structure relaxed from parallel spins. With the full k-points, and relaxed only where that promised a gain, the best other state lies 3.2 meV per Eu higher. The list leaves out further states, from +8.0 up."]}}